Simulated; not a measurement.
{"formula": "C18H32CdN6O8", "space_group": "C2", "property": "point defect", "of": {"defect": "O vacancy", "site": ["O", "4c", 0.0428, 0.6245, 0.1697]}, "method": {"name": "HSE06 supercell at one k-point, with the atoms held where r²SCAN+rVV10 left them after a search in PBEsol, and corrected for its size", "program": "VASP 6.6.1, with our DFT code for the band gap and the permittivities, and pydefect 0.10.1 for the correction", "known_error": "Seven anion vacancies' levels were 0.5 eV from measured ones on average."}, "notes": ["Charges from +2 to −2 were calculated, in a supercell of 130 atoms whose images lie 10.5 Å apart. There, at one mean-value k-point, away from Γ, VASP relaxed 16 defect structures with PBEsol, and then, with r²SCAN+rVV10, the best at each charge that the defect held. A relaxation stops, often at its first step in the second functional, once it is predicted to gain under 4 meV more in the first or 8 meV in the second, and that gain is counted. One that runs out of steps may have up to 50 meV left. The size correction (after Kumagai and Oba) uses a static permittivity of 3.1 to 3.9 by axis. Of three sites it is on the one that is lowest at a charge of 0, by 0.05 and 0.81 eV in PBEsol. Its other charges were started only there, and on another site its levels may differ. Of the four sites that O has, only three were calculated.", "Only the nearest neighbours are listed, so longer bonds may be left out.", "The remaining notes are on the crystal's structure and ground state.", "The gap in r²SCAN+rVV10 is typically 20 to 30% too narrow, by our tests."], "caution": "Some of these results are doubtful; see the notes after them.", "values": {"host_band_gap_eV": 6.28, "stable_charges": [2, 1, 0, -1], "transition_levels": [{"charges": "+2/+1", "above_valence_band_eV": 0.47, "below_conduction_band_eV": 5.81}, {"charges": "+1/0", "above_valence_band_eV": 1.9, "below_conduction_band_eV": 4.38}, {"charges": "0/-1", "above_valence_band_eV": 5.82, "below_conduction_band_eV": 0.46}]}, "structure": {"cell": {"a": 25.665, "b": 5.437, "c": 8.975, "beta": 107.25}, "sites": [["N", "4c", 0.045, 0, 0.9346], ["N", "4c", 0.1371, 0.5569, 0.5467], ["N", "4c", 0.154, 0.3014, 0.8255], ["H", "4c", 0.012, 0.1436, 0.6432], ["H", "4c", 0.0151, 0.8777, 0.8812], ["H", "4c", 0.0304, 0.8294, 0.6422], ["H", "4c", 0.0703, 0.0578, 0.5866], ["H", "4c", 0.0651, 0.9175, 0.0374], ["H", "4c", 0.0997, 0.854, 0.4088], ["H", "4c", 0.1123, 0.8956, 0.8612], ["H", "4c", 0.1278, 0.3761, 0.5488], ["H", "4c", 0.1485, 0.8117, 0.2111], ["H", "4c", 0.1674, 0.145, 0.7849], ["H", "4c", 0.1758, 0.6468, 0.9156], ["H", "4c", 0.1829, 0.5463, 0.307], ["H", "4c", 0.1952, 0.8384, 0.4007], ["H", "4c", 0.2334, 0.1347, 0.1544], ["H", "4c", 0.239, 0.9252, 0.0092], ["H", "4c", 0.2519, 0.3212, 0.7971], ["Cd", "2a", 0, 0.3339, 0], ["C", "4c", 0.0464, 0.0164, 0.6657], ["C", "4c", 0.0748, 0.5134, 0.2862], ["C", "4c", 0.0804, 0.0358, 0.8362], ["C", "4c", 0.1071, 0.2887, 0.8637], ["C", "4c", 0.1179, 0.6769, 0.3955], ["C", "4c", 0.1643, 0.7208, 0.3239], ["C", "4c", 0.1661, 0.6733, 0.6749], ["C", "4c", 0.1838, 0.5267, 0.8273], ["C", "4c", 0.2448, 0.4735, 0.8679], ["O", "4c", 0.0428, 0.6245, 0.1697], ["O", "4c", 0.0747, 0.2885, 0.3106], ["O", "4c", 0.0864, 0.4652, 0.9113], ["O", "4c", 0.1802, 0.8916, 0.6753]], "relaxed_in": "r²SCAN+rVV10", "starting_structure": "a measured one from the Crystallography Open Database"}, "ground_state": {"method": "r²SCAN+rVV10", "program": "our DFT code", "energy_above_hull_meV_per_atom": 110, "magnetic_order": "none"}, "notes_on_the_results": {"notes": ["VASP then ran HSE06 on four of the defect's structures and on the perfect cell, with the atoms held. Those are the states that were stable in r²SCAN or might become so, and the hybrid hasn't tested any other charge. The valence-band top is the perfect cell's highest level, moved by r²SCAN's step from its k-point to the true top, and the gap of 6.3 eV is HSE06's by our DFT code.", "As the Fermi level rises through the gap, the defect's charge goes from +2 to +1, then 0, then −1. (+2/+1) lies 0.47 eV above the valence-band top and 5.81 eV below the conduction-band bottom. (+1/0) lies 1.90 eV above the valence-band top and 4.38 eV below the conduction-band bottom. (0/−1) lies 5.82 eV above the valence-band top and 0.46 eV below the conduction-band bottom.", "Counting from the valence-band top, the study from r²SCAN+rVV10's energies, in the same gap, has (+2/+1) at 0.39 eV; (+1/0) at 1.94 eV; (0/−1) at 5.58 eV.", "At a charge of 0, one H atom nearby moves 1.5 Å, and then has 1 N at 1.02 Å, while 5 other H atoms move 0.8 to 1.5 Å. At a charge of −1, with one unpaired electron and 80% of the atoms' spin on one C and one O, one H atom nearby moves 1.5 Å, and then has 1 N at 1.02 Å, while 3 other H atoms move 0.8 to 1.4 Å. At a charge of +1, with one unpaired electron and 79% of the atoms' spin on one C and one O, one H atom nearby moves 2.2 Å, and then has 1 C at 1.09 Å, while 3 other H atoms move 1.6 to 1.7 Å. At a charge of +2, one H atom nearby moves 2.4 Å, and then has 1 C at 1.09 Å, while 3 other H atoms move 1.7 to 2.0 Å.", "At a charge of +2, HSE06 leaves a force of 1.2 eV/Å, net of any in the perfect cell, on an atom, so that state might gain up to some tenths of an eV by relaxing.", "At a charge of +1 and −2 at least one starting structure didn't settle, or rearranged the whole cell, and is left out.", "In the study in r²SCAN, the last hole at a charge of +2 is bound hardly more deeply, if at all, than one that traps itself in the perfect crystal, which gains 0.93 eV with its self-interaction avoided. So it may belong or pass to the host, and that charge may not be stable. In the study in r²SCAN, the last electron at a charge of −1 is bound hardly more deeply, if at all, than one that traps itself in the perfect crystal, which gains 1.21 eV with its self-interaction avoided. So it may belong or pass to the host, and that charge may not be stable. HSE06 often makes so wide a gap too narrow, by a few tenths of an eV or, in the widest, by over 2 eV, so levels may lie further from one edge or both than is given, and one just inside the true gap may be missed."]}, "run_times": {"this_property": ["Our DFT code, r²SCAN single point, 2 runs (65 atoms): 12 s (15 k-points) and 27 s (80 k-points) on 16 vCPUs (AMD EPYC).", "Our DFT code, r²SCAN single point with band energies, 3 runs (65 atoms, 15 k-points): from 21 s (bands at 25 k-points) to 44 s (bands at 44 k-points) on 16 vCPUs (AMD EPYC), summing to 95 s.", "Our DFT code, HSE06 single point with band energies (65 atoms, 15 k-points, bands at 5 k-points): 6.6 min on 16 vCPUs (AMD EPYC).", "Our DFT code, r²SCAN single point with band energies (65 atoms, 36 k-points, bands at 4 k-points): 17 s on 16 vCPUs (AMD EPYC).", "Our DFT code, r²SCAN DFPT Γ-point phonons, permittivity and Born charges with their ground state (65 atoms, 15 k-points, further k-points of its own for the field's response): 3.5 min on 16 vCPUs (AMD EPYC).", "pydefect, finite-size charge corrections, 20 runs: 2 to 3 s each on 4 vCPUs, summing to 48 s.", "Its runs, timed or not, include those on the perfect crystal, and the semilocal search for the defect's structures."]}}